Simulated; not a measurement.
{"material": "amorphous SiO₂/largely crystalline HfO₂ with an oxide layer of 75% P and 25% Ti", "family": "dipole layers between amorphous silica and largely crystalline hafnia", "design": {"dopant": "P", "codopant": "Ti", "share": 25}, "added_cations_1e14_per_cm2": {"P": 5.44, "Ti": 1.81}, "method": "Learned potentials made this structure. NEP89 quenched the two films, and PET-MAD relaxed them, and then, with every mass set to 25 u, melted the middle of the stack at 5000 K, held it at 3200 K for 4.5 ps, cooled it to 1400 K in 9 ps and then to 100 K, and relaxed it. r²SCAN at 500 eV (PAW, Γ point, dipole correction) then relaxed it for up to 12 steps, towards 0.12 eV/Å. Atoms tagged 0 stayed where the potentials put them, and those tagged 2 moved as one body. The undoped stacks' and crystalline oxides' values were calculated beforehand in the DFT code, with the same PAW files. A threshold shift is the vacuum step of a blank, which is the same stack with a layer of HfO₂, less this stack's. Each film's order is measured by the strongest Bragg peak of its outermost 12 cations, which is 1 in a perfect crystal. With only that many atoms, even a glass has a sizeable peak by chance. They are mostly atoms that are held during the melt, so either film can be less ordered nearer the layer. A cell counts only if a chain of bonds to oxygen joins the silica to the hafnia. By our own rule, a bond is within 1.25 times the sum of two covalent radii, or 3.1 Å for Ag, Cd, Hg, Tl, Pb, Bi and Po. This test wasn't applied to the blank's cells, or to those of the check against measurements. In trials with P alone, no chain of bonds joined the silica to the hafnia in 3 of 16 cells. The shift of such a cell is that of two separate faces with the oxide between them, and not of a bonded gate stack.", "check_against_measurements": "This method missed its check: for six elements, differences between mean shifts were 0.32 V off, where 0.25 was allowed and predicting no change gives 0.44. That supports a large change's direction, and not its size. The other quantities are unchecked. No measured shift was compared for P. Measured with Ti alone, in other stacks: about +0.25 V for 1 nm of its oxide (Maeng et al., Applied Physics Letters 96, 082905, 2010).", "limits": "There is no silicon channel, gate metal or fixed charge, and the layer was put at the interface by hand. The potentials have no explicit long-range electrostatics. PET-MAD's energies favour large dipoles more than r²SCAN's do, so it probably exaggerates differences between layers. The slab's free faces can set its gap. The melt's height is fixed by an assumed volume for each oxide, which the added thickness mostly repeats.", "zero_of_the_shifts": "The blank only adds HfO₂ to HfO₂, which should shift nothing, yet its vacuum step lies 0.26 ± 0.05 V from that of the stack with no layer, for an unknown cause. So the zero of these shifts is unsure by about that much, and those from the blank were mostly more negative than the measured ones.", "threshold_shift_of_all_cells_V": {"mean": -0.419, "standard_error": 0.09, "cells": 112, "mean_from_the_stack_with_no_layer": -0.178}, "r2SCAN": {"vacuum_step_hafnia_less_silica_eV": 0.791, "slab_gap_eV": 2.224, "highest_filled_state_shares": {"O": 0.96, "Si": 0.0, "Hf": 0.04, "Ti": 0.0, "P": 0.0}, "lowest_empty_state_shares": {"O": 0.18, "Si": 0.0, "Hf": 0.02, "Ti": 0.79, "P": 0.01}, "threshold_shift_V": -2.632, "largest_force_left_eV_per_angstrom": 0.076, "dopants": {"P": {"effective_coordination_number": 3.95, "oxygen_bond_angstrom": 1.535, "share_of_its_oxygens_on_Si": 0.25, "share_of_its_oxygens_on_Hf": 0.62}, "Ti": {"effective_coordination_number": 4.26, "oxygen_bond_angstrom": 1.857, "share_of_its_oxygens_on_Si": 0.12, "share_of_its_oxygens_on_Hf": 0.5}}, "strongest_Bragg_peak_of_the_outermost": {"Hf": 1.0, "Si": 0.44}, "fewest_bonds_to_cut_to_part_the_films": 6, "Si_O_Si_bridges": 44, "oxygens_on_one_Si": 8, "O_O_bonds": 0}, "structure_from_the_learned_potentials": {"cell_angstrom": [10.5, 10.5, 30.0], "elements": "O Si O Si O O Si Si O Si O Si O O O O Si O O O O Si Si O O O Si O O O O O Si O O O O Si O O O O Si O O Si Si Si O O O Si O O Si O O O O O O Si Si O O O O O Si Si Si Si O Hf O O Hf O O O Hf Hf O O O Hf O Hf O Hf O O Hf O O O O Hf O O O O O Hf Hf O O Hf Hf O O Hf Hf O Hf O O Hf O O O O O O O O Hf O Hf O Hf O O O O O O Hf O O O Hf Hf Hf O O Ti O P O O O P P O P O O O O P P O O O O Ti O O O O", "tags": "001110000111110001010111100110010101011101101011111100110110000000000011112222222112121111212222121111112121222222222121111222211122121211112111111111111111111111111111111", "positions_angstrom": [[10.264, 2.8, 5.413], [2.263, 7.018, 6.958], [4.168, 7.258, 13.76], [8.311, 1.575, 11.046], [3.99, 7.515, 11.017], [3.798, 2.827, 8.203], [10.419, 5.594, 7.453], [8.931, 3.667, 5.922], [3.517, 6.931, 5.955], [4.824, 7.882, 12.398], [5.739, 5.15, 9.411], [5.002, 3.63, 9.177], [7.736, 5.248, 12.645], [4.65, 0.556, 10.392], [2.628, 7.058, 8.538], [5.298, 7.05, 7.779], [6.586, 6.3, 8.371], [10.266, 9.378, 13.721], [7.691, 7.498, 8.436], [8.627, 6.799, 10.748], [1.378, 5.684, 6.775], [9.75, 0.453, 13.53], [4.35, 0.415, 11.962], [9.189, 2.354, 9.903], [0.805, 0.365, 10.799], [4.754, 1.205, 6.261], [3.985, 2.627, 6.598], [7.275, 0.573, 10.305], [0.556, 1.4, 13.247], [5.816, 10.239, 8.232], [1.142, 0.468, 6.044], [4.886, 9.521, 12.541], [9.658, 3.0, 8.484], [2.812, 0.592, 12.316], [2.437, 2.69, 6.05], [1.744, 2.906, 11.42], [10.167, 6.987, 8.23], [7.871, 6.787, 12.212], [4.124, 3.553, 10.508], [7.099, 6.822, 17.871], [7.506, 3.908, 5.136], [1.526, 8.234, 10.532], [5.944, 0.826, 9.443], [3.308, 9.922, 7.354], [8.972, 0.563, 12.106], [5.055, 7.336, 6.191], [0.662, 9.504, 9.936], [9.07, 7.551, 9.349], [6.381, 7.424, 12.143], [7.66, 2.749, 11.972], [9.61, 8.99, 9.835], [2.868, 4.083, 11.322], [1.452, 8.335, 6.45], [1.031, 9.946, 8.45], [2.644, 7.079, 10.19], [6.098, 2.425, 9.098], [5.306, 8.948, 5.968], [2.334, 5.538, 10.806], [8.764, 7.481, 13.384], [5.923, 6.235, 5.326], [10.247, 4.506, 8.636], [1.723, 9.815, 7.028], [6.281, 4.722, 5.897], [6.855, 5.044, 7.386], [4.933, 3.802, 5.969], [8.547, 2.899, 7.305], [9.44, 5.187, 6.232], [0.447, 2.175, 7.898], [0.943, 2.064, 6.329], [4.836, 10.209, 6.926], [1.456, 1.353, 11.908], [7.547, 3.77, 13.199], [1.8, 5.969, 18.775], [0.416, 6.191, 17.366], [0.594, 6.449, 24.801], [0.589, 8.891, 24.862], [9.344, 2.503, 24.44], [2.34, 6.498, 22.842], [4.09, 6.448, 24.799], [2.341, 1.251, 22.858], [2.34, 7.744, 24.431], [5.924, 1.265, 20.799], [8.634, 3.486, 14.394], [9.34, 9.223, 23.049], [4.774, 2.85, 20.61], [5.843, 2.503, 24.44], [1.535, 3.001, 17.085], [8.397, 4.046, 19.69], [2.235, 5.572, 16.014], [3.252, 3.635, 16.432], [5.838, 6.502, 22.841], [0.484, 0.168, 21.2], [0.593, 5.086, 23.324], [2.341, 3.969, 23.043], [7.592, 8.891, 24.864], [0.591, 3.648, 24.858], [7.545, 10.447, 21.198], [9.341, 7.747, 24.432], [9.28, 0.599, 18.596], [1.442, 10.33, 18.576], [7.998, 5.257, 21.137], [9.858, 4.82, 16.193], [4.485, 7.108, 17.049], [9.483, 6.745, 20.756], [4.091, 10.337, 23.34], [9.585, 5.667, 18.872], [9.344, 6.499, 22.845], [2.326, 0.07, 20.484], [7.592, 10.339, 23.342], [5.843, 3.973, 23.045], [7.592, 1.206, 24.817], [2.342, 2.501, 24.44], [0.591, 10.338, 23.341], [9.345, 3.969, 23.041], [7.594, 5.085, 23.322], [0.594, 1.204, 24.817], [4.089, 8.889, 24.86], [9.147, 0.991, 20.655], [4.092, 1.203, 24.816], [7.685, 2.425, 20.708], [2.18, 1.952, 19.643], [4.098, 4.431, 18.104], [0.524, 7.966, 20.818], [5.842, 9.227, 23.053], [7.595, 3.648, 24.855], [5.842, 1.255, 22.858], [5.84, 7.745, 24.431], [10.07, 2.756, 19.7], [8.495, 0.137, 16.649], [0.265, 10.349, 16.548], [4.091, 5.085, 23.323], [2.34, 9.224, 23.049], [0.579, 5.39, 21.205], [9.342, 1.25, 22.859], [4.516, 10.102, 17.362], [7.589, 6.45, 24.795], [4.192, 0.105, 21.181], [2.059, 6.709, 20.661], [3.58, 5.292, 21.008], [6.738, 4.111, 18.696], [4.09, 3.646, 24.856], [0.509, 1.779, 18.247], [5.952, 5.272, 17.395], [3.339, 3.746, 19.844], [5.0, 1.782, 12.66], [8.536, 8.851, 15.495], [4.027, 8.535, 18.201], [8.025, 7.937, 19.916], [7.112, 8.116, 18.716], [4.42, 2.049, 17.138], [6.543, 0.861, 16.425], [4.717, 5.046, 15.619], [1.021, 9.323, 17.425], [9.548, 8.229, 14.546], [9.026, 2.566, 16.81], [4.608, 3.035, 13.486], [5.635, 8.333, 19.166], [3.824, 2.626, 14.696], [7.526, 9.269, 17.843], [5.938, 0.961, 18.82], [8.742, 3.818, 15.954], [5.375, 0.9, 17.414], [8.88, 0.844, 14.784], [0.09, 8.189, 17.874], [7.368, 4.465, 16.183], [5.985, 3.674, 13.759], [3.7, 6.524, 15.47], [3.679, 4.104, 12.801], [2.998, 8.562, 19.721], [2.314, 8.668, 16.925], [0.022, 7.33, 15.249]]}, "structure_after_r2SCAN": {"cell_angstrom": [10.5, 10.5, 30.0], "elements": "O Si O Si O O Si Si O Si O Si O O O O Si O O O O Si Si O O O Si O O O O O Si O O O O Si O O O O Si O O Si Si Si O O O Si O O Si O O O O O O Si Si O O O O O Si Si Si Si O Hf O O Hf O O O Hf Hf O O O Hf O Hf O Hf O O Hf O O O O Hf O O O O O Hf Hf O O Hf Hf O O Hf Hf O Hf O O Hf O O O O O O O O Hf O Hf O Hf O O O O O O Hf O O O Hf Hf Hf O O Ti O P O O O P P O P O O O O P P O O O O Ti O O O O", "tags": "001110000111110001010111100110010101011101101011111100110110000000000011112222222112121111212222121111112121222222222121111222211122121211112111111111111111111111111111111", "positions_angstrom": [[10.264, 2.8, 5.413], [2.263, 7.018, 6.958], [4.125, 7.422, 13.554], [8.259, 1.609, 10.999], [3.998, 7.645, 10.874], [3.798, 2.827, 8.203], [10.419, 5.594, 7.453], [8.931, 3.667, 5.922], [3.517, 6.931, 5.955], [4.839, 8.024, 12.241], [5.748, 5.166, 9.405], [4.996, 3.655, 9.166], [7.602, 5.324, 12.491], [4.558, 0.663, 10.289], [2.628, 7.058, 8.538], [5.298, 7.05, 7.779], [6.586, 6.3, 8.371], [10.198, 9.47, 13.598], [7.691, 7.498, 8.436], [8.672, 6.822, 10.713], [1.378, 5.684, 6.775], [9.708, 0.548, 13.435], [4.322, 0.525, 11.876], [9.168, 2.361, 9.871], [0.812, 0.426, 10.754], [4.754, 1.205, 6.261], [3.985, 2.627, 6.598], [7.208, 0.601, 10.292], [0.528, 1.477, 13.187], [5.816, 10.239, 8.232], [1.142, 0.468, 6.044], [4.942, 9.653, 12.402], [9.658, 3.0, 8.484], [2.794, 0.647, 12.285], [2.437, 2.69, 6.05], [1.736, 2.975, 11.393], [10.167, 6.987, 8.23], [7.835, 6.862, 12.127], [4.074, 3.627, 10.452], [6.995, 7.115, 17.619], [7.506, 3.908, 5.136], [1.482, 8.267, 10.524], [5.904, 0.868, 9.409], [3.308, 9.922, 7.354], [8.982, 0.594, 11.985], [5.055, 7.336, 6.191], [0.636, 9.547, 9.937], [9.077, 7.584, 9.328], [6.38, 7.548, 11.97], [7.614, 2.8, 11.888], [9.586, 9.041, 9.789], [2.845, 4.167, 11.295], [1.452, 8.335, 6.45], [1.031, 9.946, 8.45], [2.621, 7.143, 10.176], [6.103, 2.465, 9.055], [5.306, 8.948, 5.968], [2.311, 5.626, 10.809], [8.694, 7.547, 13.312], [5.923, 6.235, 5.326], [10.247, 4.506, 8.636], [1.723, 9.815, 7.028], [6.281, 4.722, 5.897], [6.855, 5.044, 7.386], [4.933, 3.802, 5.969], [8.547, 2.899, 7.305], [9.44, 5.187, 6.232], [0.447, 2.175, 7.898], [0.943, 2.064, 6.329], [4.836, 10.209, 6.926], [1.447, 1.419, 11.872], [7.498, 3.856, 13.085], [1.745, 6.199, 18.552], [0.329, 6.449, 17.173], [0.448, 6.892, 24.522], [0.443, 9.334, 24.584], [9.198, 2.946, 24.161], [2.194, 6.942, 22.564], [3.944, 6.891, 24.521], [2.195, 1.694, 22.58], [2.194, 8.188, 24.153], [5.774, 1.682, 20.533], [8.642, 3.66, 14.219], [9.194, 9.666, 22.771], [4.621, 3.241, 20.261], [5.697, 2.946, 24.162], [1.443, 3.288, 16.868], [8.288, 4.421, 19.473], [2.153, 5.792, 15.758], [3.17, 3.871, 16.225], [5.692, 6.946, 22.563], [0.34, 0.567, 20.925], [0.447, 5.529, 23.046], [2.195, 4.412, 22.764], [7.446, 9.334, 24.586], [0.446, 4.091, 24.58], [7.399, 10.844, 20.93], [9.195, 8.19, 24.154], [9.21, 0.879, 18.369], [1.374, 10.64, 18.302], [7.873, 5.675, 20.862], [9.822, 5.014, 16.014], [4.391, 7.36, 16.797], [9.38, 7.161, 20.506], [3.945, 10.781, 23.062], [9.48, 6.025, 18.626], [9.198, 6.942, 22.567], [2.184, 0.369, 20.243], [7.446, 10.782, 23.064], [5.697, 4.417, 22.767], [7.446, 1.649, 24.539], [2.196, 2.944, 24.162], [0.445, 10.781, 23.062], [9.199, 4.412, 22.762], [7.449, 5.528, 23.043], [0.449, 1.647, 24.538], [3.943, 9.332, 24.582], [9.003, 1.37, 20.424], [3.946, 1.646, 24.537], [7.547, 2.817, 20.462], [2.048, 2.269, 19.414], [3.999, 4.735, 17.849], [0.441, 8.368, 20.534], [5.696, 9.67, 22.774], [7.449, 4.091, 24.576], [5.696, 1.698, 22.58], [5.694, 8.188, 24.153], [9.941, 3.109, 19.444], [8.394, 0.414, 16.485], [0.154, 10.578, 16.281], [3.945, 5.528, 23.045], [2.194, 9.667, 22.771], [0.443, 5.795, 20.925], [9.196, 1.693, 22.581], [4.448, 10.384, 17.093], [7.444, 6.894, 24.517], [4.047, 0.508, 20.893], [1.962, 7.082, 20.414], [3.459, 5.66, 20.76], [6.66, 4.411, 18.43], [3.945, 4.089, 24.578], [0.42, 2.099, 18.056], [5.876, 5.543, 17.135], [3.146, 4.137, 19.576], [4.968, 1.906, 12.519], [8.426, 9.03, 15.335], [3.914, 8.824, 17.921], [7.9, 8.298, 19.647], [6.972, 8.41, 18.458], [4.339, 2.336, 16.98], [6.446, 1.174, 16.164], [4.642, 5.251, 15.371], [0.942, 9.609, 17.18], [9.445, 8.369, 14.446], [8.918, 2.787, 16.618], [4.586, 3.124, 13.4], [5.498, 8.595, 18.91], [3.761, 2.699, 14.564], [7.353, 9.573, 17.58], [5.898, 1.222, 18.579], [8.688, 4.046, 15.766], [5.307, 1.183, 17.186], [8.761, 1.018, 14.587], [0.056, 8.465, 17.681], [7.328, 4.737, 15.922], [5.968, 3.723, 13.698], [3.616, 6.725, 15.253], [3.696, 4.236, 12.727], [2.903, 8.868, 19.443], [2.232, 8.974, 16.645], [-0.07, 7.487, 15.147]]}, "notes_on_the_results": {"note": "This is one small cell. Its step scatters from cell to cell by 0.6 to 1.2 V, depending on the layer, so only the mean of many is a prediction. A state's shares are as the DFT code divides it among the atoms, and another division would give other shares. In 32 of the 112 cells in the mean, cutting 3 bonds or fewer would part the two films. The other 80 have a mean shift of −0.44 ± 0.11 V."}, "run_times": ["melt and quench of 2 cells with the learned potential PET-MAD, 64 runs (171 atoms): 2,286 to 6,537 s each on 4 vCPUs (AMD EPYC, Intel Xeon).", "r²SCAN relaxation, 127 runs (171 atoms): 95 to 1,172 s each on 16 vCPUs (AMD EPYC, Intel Xeon).", "HSE06 single point, 3 runs (171 atoms): 509 to 821 s each on 16 vCPUs (AMD EPYC, Intel Xeon)."]}